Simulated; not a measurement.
{"formula": "Cu3Ni(OH)6Br2", "space_group": "R-3m", "property": "magnetic ground state among collinear orders", "method": {"name": "r²SCAN+U (U = 3 eV on Cu and 2.4 eV on Ni)", "program": "dft", "known_error": "On oxides and halides with a U in our tests, it told rightly whether a magnet has a net moment or is an antiferromagnet in 158 of 184, missed measured ordered moments by 0.3 μB on average, and gave an order to 10 of 11 that really have none. Its competing phases and elements may have used any of our builds. Put on one zero, their energies agreed within 0.13 meV per atom in nine of ten, but about one magnetic run in fifty ended in another state."}, "notes": ["The moments are spins alone, and a site's is that within a sphere whose radius is about 0.4 of its atom's shortest bond.", "In our tests on ten oxides and oxychlorides of divalent Cu, the gap in r²SCAN with a U missed measured ones by 0.4 eV on average, and was from 1.0 too narrow to 0.4 too wide.", "Where Cu is beyond divalent, the gap and the moments can be false: r²SCAN with a U gave both to LaCuO₃, whose films are paramagnetic metals (Wang et al., arXiv:2504.07369, 2025)."], "caution": "Some of these results are doubtful; see the notes after them.", "structure": {"cell": {"a": 6.976, "c": 14.037}, "sites": [["Cu", "9d", 0.5, 0, 0.5], ["Ni", "3a", 0, 0, 0], ["O", "18h", 0.1231, 0.8769, 0.106], ["H", "18h", 0.1362, 0.8638, 0.5881], ["Br", "6c", 0, 0, 0.3101]], "relaxed_in": "r²SCAN+U (U = 3 eV on Cu and 2.4 eV on Ni)", "starting_structure": "a calculated one from the Open Quantum Materials Database"}, "values": {"magnetic_order": "antiferromagnetic", "kind_of_order_is_decided_in_this_method": false, "net_moment_μB_per_formula_unit": 0.0, "site_moments_μB": {"Cu": [0.72, -0.72], "Ni": [1.72, -1.72], "O": [0.07, -0.07, 0.02, -0.02]}, "list_of_orders": [{"order": "the ground state's order (spins opposed in half of the Cu–Ni pairs at 3.09 Å and 1/3 of the Cu–Cu pairs at 5.11 Å)", "energy_meV_per_magnetic_atom": -12.0}, {"order": "spins opposed in 1/3 of the Cu–Ni pairs at 3.09 Å and 2/3 of the Cu–Cu pairs at 5.11 Å", "energy_meV_per_magnetic_atom": -11.9}, {"order": "spins opposed in 2/3 of the Cu–Ni pairs at 3.09 Å and 1/3 of the Cu–Cu pairs at 5.11 Å", "energy_meV_per_magnetic_atom": -11.6}, {"order": "parallel spins", "energy_meV_per_magnetic_atom": 0}, {"order": "Cu opposed to Ni (spins opposed in all of the Cu–Ni pairs at 3.09 Å and none of the Cu–Cu pairs at 5.11 Å)", "energy_meV_per_magnetic_atom": 1.7}]}, "ground_state": {"method": "r²SCAN+U", "program": "dft", "energy_above_hull_meV_per_atom": 0}, "notes_on_the_results": {"notes": ["By their coarse meshes of k-points, the list's energies can be several meV off.", "The magnetic order is undecided, since the lowest states are too close to rank with confidence. One of them has a net moment of 3.0 μB per formula unit, and the values are for another. Spins are opposed in half of the Cu–Ni pairs at 3.09 Å and in 2/3 of the Cu–Cu pairs at 3.49 Å.", "This is the lowest state found from nine collinear starts. The list's distances and energies, per Cu or Ni atom, are from rougher runs with fewer k-points, on the structure relaxed from parallel spins. With the two compared states relaxed and with the full k-points, this state lies 12.8 meV per Cu or Ni atom below parallel spins. The gap depends on the order: in r²SCAN+U and on the same k-points, another state, with a net moment of 3.0 μB per formula unit, has a gap that is 0.12 eV narrower. The list leaves out further states, from −11.5 up.", "By our own fit to the orders' energies, the couplings compete. So a non-collinear order, which this search leaves out, may be lower.", "In its magnetic order, a distortion strains the crystal by up to 0.2% and shifts atoms by up to 0.01 Å, which is averaged out in the structure that is given.", "The electrons with a U may settle in several states, and this is the lowest that a search found in this cell."]}}